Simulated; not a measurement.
{"formula": "ScHf2P2", "space_group": "P4/mbm", "property": "relaxed structure and formation energy", "method": {"name": "r²SCAN", "program": "dft", "known_error": "On compounds other than oxides and halides in our tests, it missed measured formation enthalpies by 0.06 eV per atom and volumes by 1.6% on average. Its competing phases and elements may have used any of our builds. Put on one zero, their energies agreed within 0.13 meV per atom in nine of ten, but about one magnetic run in fifty ended in another state."}, "notes": ["A learned potential took the relaxation's first steps, and DFT finished it. No distortion of lower symmetry was looked for, except any that an order of spins or orbitals brings, so the crystal may be unstable against one.", "The values with spin–orbit coupling rest on a further run, with no atom moved. All the others leave it out.", "The hull is built from a list of measured and predicted phases of these elements, in the same method. Most of those were relaxed by a learned potential and then loosely by DFT, which in a few left the potential's cell as it was.", "In our tests the cohesive energies of 22 transition metals missed by 0.4 eV per atom on average, and a compound carries its elements' errors in proportion.", "The states at the Fermi level are averaged over about 0.1 eV.", "The formation energy is relative to hcp Sc (ferromagnetic in r²SCAN, unlike the real metal; the moments lower that metal by about 40 meV per Sc atom), hcp Hf and black P (measured enthalpies usually start from red P or else from white P, which lies higher).", "Our list of phases has no other structure of this formula, so none was compared."], "structure": {"cell": {"a": 7.029, "c": 3.51}, "sites": [["Sc", "2a", 0, 0, 0], ["Hf", "4h", 0.1558, 0.6558, 0.5], ["P", "4g", 0.3579, 0.8579, 0]], "relaxed_in": "r²SCAN", "before_relaxation": {"source": "a calculated one from the Alexandria database", "space_group": "P4/mbm", "cell": {"a": 7.042, "c": 3.51}, "sites": [["Sc", "2a", 0, 0, 0], ["Hf", "4h", 0.157, 0.657, 0.5], ["P", "4g", 0.3597, 0.8597, 0]]}}, "values": {"formation_energy_eV_per_atom": -1.229, "energy_above_hull_meV_per_atom": 107, "cohesive_energy_eV_per_atom": 5.93, "band_gap_eV": 0.0, "states_at_fermi_level_per_eV_per_atom": 0.39, "unenhanced_sommerfeld_coefficient_mJ_per_K2_per_mol_of_atoms": 0.92, "density_g_per_cm3": 8.88, "volume_Å3_per_atom": 17.34, "magnetic_order": "none", "formation_energy_with_spin_orbit_eV_per_atom": -1.228, "band_gap_with_spin_orbit_eV": 0.0, "states_at_fermi_level_with_spin_orbit_per_eV_per_atom": 0.41, "dimensions_of_bonding": 3, "is_polar": false, "nearest_neighbours_Å": {"Hf–P": 2.67, "Sc–P": 2.71}, "neighbours": {"Sc": "4 P at 2.71 Å, 8 Hf at 3.18 Å and 2 Sc at 3.51 Å", "Hf": "6 P (2 at 2.67 and 4 at 2.73 Å), 7 Hf (1 at 3.10, 2 at 3.51 and 4 at 3.76 Å) and 4 Sc at 3.18 Å [distorted HfP₆ trigonal prism]", "P": "6 Hf (2 at 2.67 and 4 at 2.73 Å), 2 Sc at 2.71 Å and 1 P at 2.83 Å"}, "lowest_mixture_of_other_formulas": [{"formula": "Sc5HfP6", "space_group": "C2/m", "share_of_atoms": 0.48, "formation_energy_eV_per_atom": -1.675, "structure_is_from": "Alexandria"}, {"formula": "Hf2P", "space_group": "Pnnm", "share_of_atoms": 0.36, "formation_energy_eV_per_atom": -1.096, "structure_is_from": "the Materials Project"}, {"formula": "Hf3P", "space_group": "P4_2/n", "share_of_atoms": 0.16, "formation_energy_eV_per_atom": -0.86, "structure_is_from": "the Materials Project"}], "energy_above_that_mixture_meV_per_atom": 107}, "notes_on_the_results": {"notes": ["Through its 4 P, Sc shares edges with 8 Hf, and corners with 4 Sc (Sc–P–Sc 133°) and 8 Hf. Through its 6 P, Hf shares faces with 3 Hf, edges with 4 Sc and 6 Hf, and corners with 4 Sc and 8 Hf (Hf–P–Hf 144°).", "No lower state came from starting with parallel or opposed spins."]}, "run_times": {"relaxation_and_ground_state": ["The learned potential PET-MAD, first guess at the structure, which DFT may not use (10 atoms): 18 s on 4 vCPUs (AMD EPYC).", "r²SCAN single point, 10 runs: from 8 s (10 atoms, 180 k-points, light settings) to 29 s (20 atoms, 96 k-points, spin-polarised, light settings) on 4 vCPUs (AMD EPYC), summing to 2.5 min.", "r²SCAN single point, 2 runs (20 atoms, spin-polarised, light settings): 14 s (90 k-points) and 15 s (96 k-points) on 16 vCPUs.", "r²SCAN relaxation (10 atoms, 216 k-points, 5 steps): 18 s on 4 vCPUs (AMD EPYC).", "r²SCAN single point with band energies (10 atoms, 252 k-points, bands at 148 k-points): 9 s on 16 vCPUs (AMD EPYC).", "r²SCAN single point with density of states (10 atoms, 108 k-points, 864-point k-mesh for the density of states): 15 s on 4 vCPUs (AMD EPYC).", "r²SCAN+SOC single point with density of states (10 atoms, 108 k-points, 864-point k-mesh for the density of states): 20 s on 16 vCPUs (Intel Xeon).", "Together these used 29 vCPU-minutes."]}}